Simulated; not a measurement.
{"formula": "RhHfTe4", "space_group": "P2/m", "property": "electric field gradients and quadrupole couplings", "method": {"name": "r²SCAN+rVV10", "program": "dft", "known_error": "In our tests on 74 crystals, 83 quadrupole couplings of various elements lay typically 10% from the measured ones, and within 25% four times in five, though small ones can be far off."}, "notes": ["The gradients are for atoms at rest. Vzz is the tensor's principal value of largest size. A coupling is the size of eQVzz/h, for the isotope's tabulated quadrupole moment Q (Stone, IAEA, INDC(NDS)-0833, 2021). A site's number counts its element's sites in the structure's order.", "Spin–orbit coupling is left out, which can move the gradients at and beside Hf and Te. In our tests it moved some heavy elements' by next to nothing, and Bi's in Bi₂Se₃ by over half."], "caution": "Some of these results are doubtful; see the notes after them.", "structure": {"cell": {"a": 6.331, "b": 3.884, "c": 6.848, "beta": 91.83}, "sites": [["Rh", "1a", 0, 0, 0], ["Hf", "1e", 0.5, 0.5, 0], ["Te", "2m", 0.3171, 0, 0.7388], ["Te", "2n", 0.1463, 0.5, 0.2407]], "relaxed_in": "r²SCAN+rVV10", "starting_structure": "a calculated one from the Alexandria database"}, "values": {"sites": {"Rh": {"Vzz_1e21_V_per_m2": 3.8, "asymmetry": 0.18}, "Hf": {"Vzz_1e21_V_per_m2": -16.2, "asymmetry": 0.01, "Vzz_axis": "at 44° to its shortest bond (to Te)", "isotope": "177Hf", "quadrupole_coupling_size_MHz": 1318, "highest_NQR_line_MHz": 283}, "Te1": {"Vzz_1e21_V_per_m2": 34.3, "asymmetry": 0.33}, "Te2": {"Vzz_1e21_V_per_m2": -33.7, "asymmetry": 0.16}}}, "ground_state": {"method": "r²SCAN+rVV10", "program": "dft", "energy_above_hull_meV_per_atom": 103, "magnetic_order": "none"}, "notes_on_the_results": {"notes": ["At Rh, Te1 and Te2, a coarser mesh of k-points may change the gradient by up to a quarter, or by 0.04 × 10²¹ V/m² where it is small."]}, "run_times": {"this_property": ["r²SCAN+rVV10 single point with electric field gradients, 2 runs (6 atoms): 22 s (1,120 k-points) and 34 s (2,340 k-points) on 16 vCPUs (Intel Xeon)."]}}